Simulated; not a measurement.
{"formula": "C4H6O7Sr", "space_group": "P2_1", "property": "large polarons", "method": {"name": "r²SCAN+rVV10, by Fröhlich's model and Feynman's solution of it, from the band masses, the Born charges and the vibrations at Γ, with the response to a field in r²SCAN", "program": "dft", "known_error": "In our tests on six simple semiconductors and halides, the electrons' coupling lay within 20% of the value that follows from measurements in five (listed by Devreese, arXiv:cond-mat/0004497) and was half of it in CuCl (whose measured phonon we took from memory), and holes, edges of d or f bands and compounds of Pb, Bi or Po weren't tested."}, "notes": ["Masses are in electron masses, at the polar phonons' energy from each band edge, and α is the Fröhlich coupling. The model leaves out short-range forces, which can trap a carrier whatever its α.", "Here k is in the reciprocal vectors of the cell that is given.", "The remaining notes are on the crystal's structure and ground state.", "The gap in r²SCAN+rVV10 is typically 20 to 30% too narrow, by our tests."], "caution": "The crystal's structure or ground state is in some doubt; see the notes after the results.", "structure": {"cell": {"a": 6.537, "b": 7.041, "c": 7.748, "beta": 98.17}, "sites": [["Sr", "2a", 0.1062, -0.0011, 0.105], ["H", "2a", 0.0925, 0.1452, 0.4608], ["H", "2a", 0.2144, 0.7451, 0.5362], ["H", "2a", 0.3578, 0.1602, 0.8221], ["H", "2a", 0.3786, 0.2106, 0.4096], ["H", "2a", 0.438, 0.5292, 0.4045], ["H", "2a", 0.5049, 0.0348, 0.9515], ["C", "2a", 0.1465, 0.4929, 0.2514], ["C", "2a", 0.2066, 0.5937, 0.5674], ["C", "2a", 0.2865, 0.4753, 0.4263], ["C", "2a", 0.3512, 0.5556, 0.7373], ["O", "2a", 0.0011, 0.5399, 0.5819], ["O", "2a", 0.0781, 0.344, 0.1744], ["O", "2a", 0.1106, 0.6571, 0.1895], ["O", "2a", 0.2788, 0.4987, 0.8693], ["O", "2a", 0.3043, 0.2867, 0.49], ["O", "2a", 0.3698, 0.0371, 0.8778], ["O", "2a", 0.4583, 0.0803, 0.2676]], "relaxed_in": "r²SCAN+rVV10", "starting_structure": "a measured one from the Crystallography Open Database"}, "values": {"electron_frohlich_coupling": 10.4, "electron_polaron_binding_meV": null, "electron_polaron_mass_m_e": null, "hole_frohlich_coupling": 8.56, "hole_polaron_binding_meV": null, "hole_polaron_mass_m_e": null, "mean_longitudinal_polar_phonon_meV": 47}, "ground_state": {"method": "r²SCAN+rVV10", "program": "dft", "energy_above_hull_meV_per_atom": 120, "magnetic_order": "none"}, "notes_on_the_results": {"notes": ["ε∞ is 2.47 and ε₀ is 5.12, and 1/ε∞ − 1/ε₀, as a mean over directions, is 0.209. The longitudinal polar modes that screen most lie between 15 and 202 meV. One mean stands for them only roughly.", "Electrons, at the zone-boundary point k = (0.5, 0, 0): the conductivity mass is 6.3, and α uses ⟨√m⟩² = 6.6. Summed over the polar modes, α is 10.41, and with a mean phonon of 46 meV the length √(ħ/2mω) is 3.5 Å. The polaron is bound by 667 meV, and its mass is 1000. The polaron's binding and mass count as no value, since so strongly coupled a carrier may well trap itself and hop, which a large polaron's model doesn't describe.", "Holes, at the zone-boundary point k = (0, 0, 0.5): the conductivity mass is 3.3, and α uses ⟨√m⟩² = 4.3. Summed over the polar modes, α is 8.56, and with a mean phonon of 47 meV the length √(ħ/2mω) is 4.4 Å. The polaron is bound by 497 meV, and its mass is 870. With the band's anisotropy, the coupling is taken to add to the polaron's mass as α = 11.88 would in a round band. By direction and band, the masses run from about 1.2 to 15 or more, so one mass stands for them only roughly. The polaron's binding and mass count as no value, since so strongly coupled a carrier may well trap itself and hop, which a large polaron's model doesn't describe. At 0.59 Å⁻¹ from this edge the band is still within 0.03 eV of it, where even the heaviest fitted mass would put it 0.09 eV away. So the band is flatter along that way than the model takes it to be, or has another valley there, and these carriers' values are rough.", "The remaining notes are on the crystal's structure and ground state.", "Learned potentials relaxed some other structures of this formula and put them higher, and DFT didn't calculate them, so one may still be lower."]}, "run_times": {"this_property": ["r²SCAN+rVV10 finite-difference Γ-point phonons with their ground state (36 atoms, 36 k-points): 6.4 min on 16 vCPUs (AMD EPYC).", "r²SCAN DFPT permittivity and Born charges with their ground state (36 atoms, 36 k-points, further k-points of its own for the field's response): 44 s on 4 vCPUs (Intel Xeon Platinum 8488C).", "r²SCAN+rVV10 single point with band energies, 4 runs (36 atoms, 36 k-points): from 22 s (bands at 20 k-points) to 74 s (bands at 105 k-points) on 16 vCPUs (Intel Xeon), summing to 2.7 min.", "Together these used 2.5 vCPU-hours."]}}